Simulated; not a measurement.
{"formula": "BiF5", "space_group": "C2/c", "property": "refractive index and optical absorption", "method": {"name": "r²SCAN+rVV10 by independent particles, moved to HSE06's gap, without excitons, local fields, phonons or spin–orbit coupling", "program": "dft", "known_error": "In our tests on 54 crystals with direct gaps over 1.2 eV, it missed the refractive index measured below the gap by 3% on average, while Abbe numbers were about a quarter too high, and absorption near the edge was often only half the measured."}, "notes": ["Local fields would lower the index and the absorption most for light polarised perpendicular to its chains. If p, d or f levels of Bi form a band edge, spin–orbit coupling mixes them, which can brighten a weak or forbidden transition, though not one that parity forbids, and can shrink the spread between polarisations.", "The onsets rest on HSE06's gap, which is too narrow in such halides, and leave out excitons, which lower a real edge and so take back part of that error. In our tests on five, that gap lay from 1.5 eV under the measured edge of absorption to 0.3 above it.", "The remaining notes are on the crystal's structure and ground state.", "The gap of a halide in r²SCAN+rVV10 is typically 25 to 35% too narrow, by our tests."], "caution": "The crystal's structure or ground state is in some doubt; see the notes after the results.", "values": {"refractive_index_at_long_wavelengths": 1.64, "electronic_permittivity": 2.69, "refractive_index_at_589_nm": 1.67, "refractive_index_at_589_nm_by_polarisation": {"along c": 1.6, "along b": 1.68, "perpendicular to the bc plane": 1.71}, "birefringence_at_long_wavelengths": 0.098, "birefringence_at_589_nm": 0.108, "abbe_number": 30, "onset_of_direct_absorption_at_1_per_μm_eV": 4.47, "onset_above_band_gap_eV": 0.27, "onset_of_direct_absorption_at_10_per_μm_eV": 4.78, "direct_absorption_at_589_nm_per_μm": 0, "efficiency_of_an_ideal_solar_cell_0.5_μm_thick_by_direct_absorption_percent": 0.0}, "structure": {"cell": {"a": 9.681, "b": 4.891, "c": 7.96, "beta": 115.15}, "sites": [["Bi", "4a", 0, 0, 0], ["F", "4e", 0, 0.1624, 0.25], ["F", "8f", 0.0953, 0.3296, 0.9542], ["F", "8f", 0.2026, 0.1582, 0.6457]], "relaxed_in": "r²SCAN+rVV10", "starting_structure": "a calculated one from the Alexandria database"}, "ground_state": {"method": "r²SCAN+rVV10", "program": "dft", "energy_above_hull_meV_per_atom": 7, "magnetic_order": "none"}, "notes_on_the_results": {"notes": ["Every transition is moved up by 1.45 eV, which makes the least direct gap 4.29 eV, as in HSE06. The band gap in HSE06 is 4.20 eV, and without phonons nothing is absorbed between the two.", "The transition across r²SCAN+rVV10's least direct gap, at Γ, is forbidden or nearly so: its Kane energy 2|p|²/m is under 0.01 eV. The first transition at that point whose mean Kane energy is 1 eV or more lies 0.19 eV higher.", "Some polarisation reaches 1 per μm at 4.46 eV, and at 4.62 eV all of them do, a spread of 0.16 eV. The first polarisation lies nearly perpendicular to the bc plane and the last at 6° from c, 88° apart.", "Up to 11 eV, the mean ε₂, smoothed by 0.1 eV, has peaks of 1.5 at 6.2 eV and 3.9 at 8.6 eV.", "The remaining notes are on the crystal's structure and ground state.", "The crystal's relaxation moved far from the starting structure.", "The crystal lies 7 meV per atom above another structure of this formula, a measured one (COD 1537392) in space group I4/m."]}, "run_times": {"this_property": ["HSE06 single point with band energies (12 atoms, 60 k-points, bands at 4 k-points): 19 s on 16 vCPUs (AMD EPYC).", "r²SCAN+rVV10 single point with independent-particle optics (12 atoms, 108 k-points, 87 bands, k·p interpolation between the k-points): 36 s on 4 vCPUs (AMD EPYC).", "r²SCAN+rVV10 single point with independent-particle optics (12 atoms, 108 k-points, 1 k-point for the optics, 20 empty bands): 18 s on 4 vCPUs (AMD EPYC).", "Together these used 8.7 vCPU-minutes."]}}